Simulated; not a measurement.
{"formula": "C5H12CuN2O4", "space_group": "P-1", "property": "band gap and magnetic moments under pressure", "method": {"name": "r²SCAN+rVV10, from cells of slightly less and more volume with the shape and atoms relaxed, at 0 K", "program": "dft", "known_error": "In our tests of r²SCAN on nine mostly stiff crystals without moments, the gap's dE/d ln V was on average 1.0 eV from the measured one and its dE/dP 7 meV per GPa, though a soft crystal's error per GPa can be many times that, and those tests say nothing of a magnet's slopes."}, "notes": ["Its molecules, chains or layers are only weakly bound to one another, so the modulus, and any slope per GPa, is rough.", "The remaining notes are on the crystal's structure and ground state.", "Without a U, the gap in r²SCAN+rVV10 of a compound with moments on an open d shell can be several times too narrow.", "r²SCAN+rVV10 can choose the wrong magnetic order, or give one to a crystal that really has none."], "caution": "Some of these results are doubtful; see the notes after them.", "values": {"gap_slope_with_pressure_meV_per_GPa": 0.9, "gap_slope_with_log_volume_eV": -0.02, "least_direct_gap_slope_with_log_volume_eV": -0.07, "log_moment_slope_with_log_volume": null, "hydrostatic_bulk_modulus_GPa": 16.7}, "structure": {"cell": {"a": 6.071, "b": 8.205, "c": 8.159, "alpha": 103.33, "beta": 92.46, "gamma": 91.15}, "sites": [["N", "2i", 0.0532, 0.27, 0.1815], ["N", "2i", 0.2138, 0.6937, 0.305], ["H", "2i", 0.04, 0.4506, 0.6239], ["H", "2i", 0.0522, 0.2324, 0.5389], ["H", "2i", 0.1286, 0.3196, 0.7569], ["H", "2i", 0.1278, 0.8737, 0.1713], ["H", "2i", 0.1841, 0.9537, 0.3894], ["H", "2i", 0.2772, 0.1381, 0.935], ["H", "2i", 0.3296, 0.7691, 0.5609], ["H", "2i", 0.3239, 0.5496, 0.4711], ["H", "2i", 0.4118, 0.0911, 0.6515], ["H", "2i", 0.4497, 0.8351, 0.9734], ["H", "2i", 0.4698, 0.0466, 0.2369], ["H", "2i", 0.4682, 0.3207, 0.5827], ["Cu", "2i", 0.2972, 0.5193, 0.1], ["C", "2i", 0.0164, 0.3281, 0.6518], ["C", "2i", 0.2404, 0.8658, 0.2771], ["C", "2i", 0.3598, 0.6723, 0.4477], ["C", "2i", 0.4443, 0.1849, 0.9213], ["C", "2i", 0.4729, 0.9152, 0.2434], ["O", "2i", 0.0304, 0.3712, 0.0808], ["O", "2i", 0.0931, 0.8358, 0.82], ["O", "2i", 0.2236, 0.2867, 0.2744], ["O", "2i", 0.4382, 0.3584, 0.9247]], "relaxed_in": "r²SCAN+rVV10", "starting_structure": "a measured one from the Crystallography Open Database"}, "ground_state": {"method": "r²SCAN+rVV10", "program": "dft", "energy_above_hull_meV_per_atom": 359, "band_gap_eV": 1.76, "magnetic_order": "antiferromagnetic"}, "notes_on_the_results": {"notes": ["With 2% less and more volume (steps of 0.02 in ln V), and the shape and atoms relaxed, in the same magnetic order, the pressure changes by +0.37 and −0.30 GPa, which is a bulk modulus of 16.7 GPa. Each 1% of volume changes a by 0.32%, b by 0.27% and c by 0.41%, and the angles too.", "The r²SCAN+rVV10 gap changes by 0 meV when squeezed and by 0 meV when stretched, so dE/d ln V is −0.02 eV and dE/dP is 0.9 meV per GPa.", "The least direct gap changes by +1 meV when squeezed and by −1 meV when stretched, so its dE/d ln V is −0.07 eV and its dE/dP is 4.0 meV per GPa.", "The moments are too weak for a slope, at 0.041 μB per atom. From the squeezed cell to the stretched one, the integral of the spin density's size is 0.041, 0.041 and 0.041 μB per atom.", "A slope of under 1 eV in the volume is within the method's error, so even its sign is unsure."]}, "run_times": {"this_property": ["r²SCAN+rVV10 relaxation in a fixed cell, 11 runs (96 atoms, 60 k-points, spin-polarised): from 82 s (1 step) to 6.4 min (9 steps) on 16 vCPUs (Intel Xeon), summing to 43 min.", "r²SCAN+rVV10 single point with band energies, 3 runs (96 atoms, 60 k-points, bands at 33 k-points, spin-polarised): 58 s to 1.7 min each on 16 vCPUs (Intel Xeon), summing to 4.0 min.", "Together these used 13 vCPU-hours."]}}